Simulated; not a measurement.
{"formula": "MgSb2F8", "space_group": "C2/m", "property": "effective masses", "method": {"name": "r²SCAN+rVV10 without spin–orbit coupling or phonons, as the bare bands' conductivity masses, averaged over each edge's carriers at 300 K", "program": "The DFT code and BoltzTraP2 26.3.1", "known_error": "In our tests against HSE06 with spin–orbit coupling, r²SCAN's mean masses were 8% off for the electrons of 12 semiconductors and 13% off for the holes of nine, which were mostly too light."}, "notes": ["A carrier's mass is the harmonic mean over directions.", "The distance to the next band is the least at one k-point, among the states within 0.1 eV of the edge.", "Spin–orbit coupling on its heavy atoms can change the masses markedly.", "Coordinates of k are in the reciprocal axes of the conventional cell.", "The remaining notes are on the crystal's structure and ground state.", "The gap of a halide in r²SCAN+rVV10 is typically 25 to 35% too narrow, by our tests."], "structure": {"cell": {"a": 9.532, "b": 7.482, "c": 4.726, "beta": 108.58}, "sites": [["Mg", "2a", 0, 0, 0], ["Sb", "4i", 0.3019, 0, 0.5841], ["F", "4i", 0.1209, 0, 0.7491], ["F", "4i", 0.3842, 0, 0.2379], ["F", "8j", 0.1495, 0.1682, 0.2886]], "relaxed_in": "r²SCAN+rVV10", "starting_structure": "a calculated one from the Alexandria database"}, "values": {"electron_mass_mₑ": 1.2, "electron_masses_by_direction_mₑ": {"along b": 0.83, "at 29° from the normal to the ab plane": 1.1, "at 7° from [10−1]": 3.2}, "electron_density_of_states_mass_mₑ": 2.1, "effective_density_of_conduction_states_at_300_K_per_cm3": 7.7e+19, "conduction_bottom_at": "near k = (0, 0.29, 0.5)", "distance_to_the_next_conduction_band_eV": 0.49, "hole_mass_mₑ": 2.0, "hole_masses_by_direction_mₑ": {"at 3° from c": 0.79, "along b": 5.0, "at 3° from the normal to the bc plane": 16}, "hole_density_of_states_mass_mₑ": 5.1, "effective_density_of_valence_states_at_300_K_per_cm3": 2.9e+20, "valence_top_at": "near k = (0, 0.29, 0.5)", "distance_to_the_next_valence_band_eV": 0.09}, "ground_state": {"method": "r²SCAN+rVV10", "program": "dft", "energy_above_hull_meV_per_atom": 90, "magnetic_order": "none"}, "run_times": {"this_property": ["r²SCAN+rVV10 single point with band energies, 5 runs (11 atoms, 60 k-points): from 6 s (bands at 97 k-points) to 11 s (bands at 257 k-points) on 16 vCPUs (AMD EPYC), summing to 45 s.", "r²SCAN+rVV10 single point with band energies (11 atoms, 60 k-points, bands at 2 k-points): 7 s on 4 vCPUs (AMD EPYC).", "BoltzTraP2, band interpolation and Boltzmann transport (11 atoms, 4 bands, 604 irreducible k-points): 10 s on 4 vCPUs (Intel Xeon).", "Together these used 13 vCPU-minutes."]}}